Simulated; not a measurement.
{"film": "hydrogenated amorphous silicon, with 10% H", "guest": "Ag", "method": "Plane-wave PAW DFT in our DFT code, at Γ, in fixed periodic cells with one added atom of the guest. Many starts were proposed by a learned potential, and r²SCAN found every structure here, with a cutoff of 330 eV, coarse grids and a held total spin. Energies are single points at those structures, with a free spin and the program's search for lower electronic states, in r²SCAN, r²SCAN+rVV10 and PBEsol at 570 eV, and in HSE06 and DD-PBE0 at 510 eV. (The cutoffs are smooth, and the program's warnings quote their upper ends, 10% higher.) Another method may prefer another site, spin or path than r²SCAN's. DD-PBE0 is PBE0 with 1/ε∞ of exact exchange, here 0.09. A full shell with a wide gap was tested for a magnetic state only in r²SCAN. There is no spin–orbit coupling, and no thermal or zero-point term. A cell's highest filled and lowest empty Kohn–Sham levels are given where they lie at the guest, shifted for its images, which can put them outside the gap.", "cells": "The film is modelled by 6 periodic cells, with no surface, which were chosen from 20 for a low energy, a wide gap and few dangling bonds. First learned NEP potentials quenched them from the melt at a median rate of about 20 K/ps and a chosen density, with springs against gas molecules, and the learned PET-MAD-S 1.6 annealed those. r²SCAN, in an earlier build of our DFT code, then aged each by keeping whichever of over 100 local disturbances lowered it, and r²SCAN+rVV10 relaxed it to zero stress. This record uses 3 of them.", "check_against_measurements": "We found no measured energy of solution or charge level to check these against. Ten ions' bonds in silica, two silicate glasses and As₂Se₃ were a mean of 3.7% from those in X-ray absorption, and mostly too long, which missed our mark of 3%. The measured ions have compensating charges nearby, which these lack, and six are in a glass of another composition.", "known_errors": "Cells scatter by a median 0.14 eV, and in 10 trials another seed's first search moved the stablest energy by a mean of 0.15 eV (each about 6% of a typical one), and at worst by 0.65 eV. In cells four times as large, 9 energies at charge +1 moved by a mean of 0.02 eV (about 1%), 16 at +2 by 0.10 eV (2%), and 10 at higher charges by 0.25 eV (5%), and at worst by 0.53 eV. About a tenth of charged sites have a potential that is centred away from the guest, and can be further off. VASP's r²SCAN, at the same structures, differed from 21 energies of solution by a mean of 0.04 eV (1.5%). A search twice as hard found a site over 0.1 eV lower for 16 of 81 charges, and ended that much higher for 3. Real films have rarer and deeper sites, and other defects, than a few small cells do, and their density may differ.", "film_alone": {"atoms_in_a_cell": {"H": 12, "Si": 108}, "density_g_per_cm3": 2.16, "r²SCAN_permittivity_at_Γ_as_a_median_of_three_cells": {"static": 11.52, "optical": 11.04}, "gap_at_Γ_eV": {"r²SCAN": 1.27, "r²SCAN+rVV10": 1.26, "PBEsol": 1.04, "HSE06": 1.65, "DD-PBE0": 1.51}}, "definitions": "An energy of solution is that of moving one atom from its own crystal (fcc Ag, relaxed in each semilocal method on a dense mesh), or from the vacuum, to the lowest site found in a cell. Any electrons go to or from the middle of that method's gap. A real contact sets another Fermi level, and each eV higher adds the charge × 1 eV, so a negative energy needn't mean that the metal dissolves. A charge is the whole cell's, and needn't be the guest's oxidation state. Its images are corrected by Kumagai and Oba's scheme. Charges from −1 to +2 were tried. A learned potential relaxed over 100 starts in a cell, in its voids and its bonds, and at each charge r²SCAN relaxed the lowest few and some others. The guest replaces no atom, so a slow reaction with the film could end lower. A charge has values only if r²SCAN leaves no loose electron, hole or spin in the film in at least half of the cells, though the film's own bonds may take up or give a pair of electrons. A level under 0 or over the gap lies in a band. Two of the film's atoms count as bonded up to 0.33 Å over their covalent radii's sum, unless both are Si, Ge, B or P and they share two or more N, O or C neighbours. A bond is listed as broken or made only if their distance also changes by over 0.5 Å, and a metal's contacts with metals, Si or Ge aren't listed.", "stablest_charge_at_mid-gap": {"r²SCAN": "−1", "r²SCAN+rVV10": "−1", "PBEsol": "−1", "HSE06": "+1", "DD-PBE0": "−1"}, "its_mean_energy_of_solution_eV": {"from_its_crystal": {"r²SCAN": 0.35, "r²SCAN+rVV10": 0.29, "PBEsol": 0.17}, "from_the_free_atom": {"r²SCAN": -2.52, "r²SCAN+rVV10": -2.88, "PBEsol": -2.92, "HSE06": -2.0, "DD-PBE0": -2.15}}, "references'_moments_μB": {"the_free_atom": 1.0}, "mean_charge_levels_over_the_valence_edge_eV": {"r²SCAN": {"+1/−1": 0.6}, "r²SCAN+rVV10": {"+1/−1": 0.58}, "PBEsol": {"+1/−1": 0.45}, "HSE06": {"+1/−1": 0.84}, "DD-PBE0": {"+1/−1": 0.71}}, "methods_agree_on": {"the_stablest_charge": false, "the_sign_from_its_crystal": true, "the_sign_from_the_free_atom": true}, "by_charge": {"−1": {"mean_from_its_crystal_eV": {"r²SCAN": 0.35, "r²SCAN+rVV10": 0.29, "PBEsol": 0.17}, "mean_from_the_free_atom_eV": {"r²SCAN": -2.52, "r²SCAN+rVV10": -2.88, "PBEsol": -2.92, "HSE06": -1.97, "DD-PBE0": -2.15}, "r²SCAN_lowest_sites": {"cell 1": {"from_its_crystal_eV": 0.41, "charge_correction_in_that_eV": 0.11, "film's_bonds_changed": {"broken": {"Si–Si": 2}, "made": {"Si–Si": 1}}, "neighbours_Å": "Si 2.54, Si 2.55, Si 2.58, Si 2.68, Si 3.05", "cell's_moment_μB": 0, "atoms_within_3.6_Å_of_the_guest_xyz": "Si 0.58 1.49 1.97; Si -1.22 -1.70 1.45; Si 0.05 -1.50 -2.09; Si -2.64 0.00 0.47; Si -2.12 2.11 -0.59; Si 2.63 0.35 2.06; Si -1.05 1.92 -2.65"}, "cell 2": {"from_its_crystal_eV": 0.99, "charge_correction_in_that_eV": 0.1, "film's_bonds_changed": {"broken": {"Si–Si": 1}}, "neighbours_Å": "Si 2.49, Si 2.60, Si 2.75, Si 2.83, Si 2.99", "cell's_moment_μB": 0, "atoms_within_3.6_Å_of_the_guest_xyz": "Si -0.82 2.00 -1.23; Si -0.72 -2.23 1.14; Si -2.31 -0.38 1.44; Si 0.42 -2.65 -0.90; Si 2.46 1.01 1.36; Si 0.61 2.40 2.06; Si -1.76 1.88 2.02; Si 3.02 1.66 -0.82"}, "cell 3": {"from_its_crystal_eV": -0.36, "charge_correction_in_that_eV": 0.12, "film's_bonds_changed": {"broken": {"Si–Si": 2}, "made": {"Si–Si": 1}}, "neighbours_Å": "Si 2.48, Si 2.55, Si 2.61, Si 2.79", "cell's_moment_μB": 0, "atoms_within_3.6_Å_of_the_guest_xyz": "Si -1.55 0.75 -1.79; Si 1.94 -1.08 -1.26; Si 0.45 0.21 2.56; Si 0.89 2.32 1.27; H -2.02 -1.49 1.55; H -0.52 1.22 -2.80; Si -1.89 -0.41 2.57"}}}, "0": {"mean_from_its_crystal_eV": {"r²SCAN+rVV10": 0.48, "PBEsol": 0.58}, "mean_from_the_free_atom_eV": {"r²SCAN": -2.36, "r²SCAN+rVV10": -2.69, "PBEsol": -2.51, "HSE06": -1.82, "DD-PBE0": -1.88}, "r²SCAN_lowest_sites": {"cell 1": {"from_its_crystal_eV": 0.26, "film's_bonds_changed": {"broken": {"Si–Si": 2}, "made": {"Si–Si": 1}}, "neighbours_Å": "Si 2.54, Si 2.59, Si 2.62, Si 2.63, Si 3.12", "cell's_moment_μB": 1.0, "guest's_Hirshfeld_moment_μB": 0.07, "atoms_within_3.6_Å_of_the_guest_xyz": "Si 0.63 1.51 1.94; Si 0.09 -1.45 -2.14; Si -1.39 -1.70 1.43; Si -2.59 0.14 0.40; Si -2.08 2.23 -0.66; Si 2.70 0.41 2.02; Si -0.99 1.97 -2.70"}, "cell 2": {"from_its_crystal_eV": 0.75, "film's_bonds_changed": {"broken": {"Si–Si": 1}}, "neighbours_Å": "Si 2.44, Si 2.57, Si 2.61, Si 2.63, Si 2.93, Si 3.16", "cell's_moment_μB": 1.0, "guest's_Hirshfeld_moment_μB": 0.09, "atoms_within_3.6_Å_of_the_guest_xyz": "Si 0.18 2.43 -0.10; Si 2.51 0.19 -0.49; Si -0.44 -0.88 2.41; Si -2.42 -0.31 0.99; Si 1.96 -2.05 -0.74; Si 1.28 -2.42 1.58; Si 0.37 -2.71 -2.34"}, "cell 3": {"film's_bonds_changed": {"broken": {"Si–Si": 5}, "made": {"Si–Si": 4}}, "neighbours_Å": "H 1.98, Si 2.44", "cell's_moment_μB": 1.0, "atoms_within_3.6_Å_of_the_guest_xyz": "H -0.89 -1.52 0.90; Si 1.69 1.53 -0.85; H -0.65 -0.67 -2.40; H 1.21 -1.58 2.18; H -2.42 -1.34 -1.39; Si -1.22 -3.02 0.68; H -2.24 1.44 2.07; Si 2.61 -1.37 1.71; H -0.86 3.43 -0.34"}}}, "+1": {"mean_from_its_crystal_eV": {"r²SCAN": 0.41, "r²SCAN+rVV10": 0.38, "PBEsol": 0.32}, "mean_from_the_free_atom_eV": {"r²SCAN": -2.46, "r²SCAN+rVV10": -2.79, "PBEsol": -2.77, "HSE06": -2.0, "DD-PBE0": -2.07}, "r²SCAN_lowest_sites": {"cell 1": {"from_its_crystal_eV": 0.29, "charge_correction_in_that_eV": 0.12, "film's_bonds_changed": "none", "neighbours_Å": "Si 2.49, Si 2.66, Si 2.67, Si 2.97, Si 3.06", "cell's_moment_μB": 0, "atoms_within_3.6_Å_of_the_guest_xyz": "Si -0.56 -2.18 -1.06; Si 0.47 2.29 -1.27; Si -1.72 1.32 -1.56; Si 2.45 1.67 -0.08; Si -2.21 0.06 2.11; Si -2.73 1.69 0.50; Si 3.09 -0.32 1.05; Si -0.26 0.92 3.23"}, "cell 2": {"from_its_crystal_eV": 0.74, "charge_correction_in_that_eV": 0.12, "film's_bonds_changed": "none", "neighbours_Å": "H 2.30, Si 2.56, Si 2.63, Si 2.78, Si 3.14", "cell's_moment_μB": 0, "atoms_within_3.6_Å_of_the_guest_xyz": "H 0.10 0.65 2.20; H 0.78 -2.02 1.29; Si 1.91 1.36 -1.03; Si -1.33 -1.82 -1.35; H -2.08 -0.18 1.74; Si -0.03 2.76 -0.33; Si -0.24 -2.83 0.56; Si -2.98 -0.08 -1.00; Si 3.18 -0.51 -0.24; Si -2.39 2.18 -0.47; Si 1.13 0.06 3.14; Si -3.26 -0.94 1.17"}, "cell 3": {"from_its_crystal_eV": 0.21, "charge_correction_in_that_eV": 0.12, "film's_bonds_changed": {"broken": {"Si–Si": 4}, "made": {"Si–Si": 4}}, "neighbours_Å": "H 2.00, Si 2.46, Si 2.50, Si 2.59, Si 2.82", "cell's_moment_μB": 0, "atoms_within_3.6_Å_of_the_guest_xyz": "H -1.55 0.52 -1.16; Si 1.13 -1.25 -1.80; Si -0.49 0.21 2.45; Si 0.12 2.37 1.03; Si 2.74 -0.61 -0.27; H -2.84 -1.43 1.28; Si 1.51 -1.01 2.98; Si -2.85 0.63 -1.95; Si 0.60 3.31 -1.16"}}}}, "charges_with_no_value": {"+2": "In r²SCAN a hole lies in the film, or in a new bond between its anions, in most or all of the cells."}, "doubts": ["Some of these results are doubtful; see the notes after them."], "notes_on_the_results": {"doubts": ["No lower charge than the stablest was tried.", "At charge 0 in cell 3, in PBEsol, an electron lies in the film, away from the guest.", "At charge 0 in cell 3, in r²SCAN, r²SCAN+rVV10, HSE06 and DD-PBE0, much of the spin lies in the film, away from the guest.", "At charge 0 in cell 3, the film ends 1.07 eV lower in r²SCAN once the guest is taken out again, and that gain isn't counted.", "At charge 0, the cells' sites rank quite differently in PBEsol than in r²SCAN, so the mean there is probably too high, and its levels unsure.", "At charge +1 in cell 3, the film ends 1.07 eV lower in r²SCAN once the guest is taken out again, and that gain isn't counted."]}, "run_times": ["the guest's starting places, by geometry alone, 3 runs: 12 to 13 s each on 4 vCPUs (AMD EPYC).", "relaxations with a learned potential, and not DFT, 24 runs (121 atoms): 3 to 20 s each on one shared H100.", "relaxations at each charge, in r²SCAN at the searches' cutoff, in our DFT code, 3 runs (121 atoms): 100 to 122 s each on one H200.", "single points in r²SCAN, then r²SCAN+rVV10, then PBEsol, with the search for lower states, in our DFT code, 12 runs (120 to 121 atoms): 88 to 261 s each on 8 vCPUs (AMD EPYC).", "single points in HSE06, then DD-PBE0, with the search for lower states, in our DFT code, 12 runs (120 to 121 atoms): 24 to 39 s each on one H200.", "relaxations of the film with the guest taken out, in r²SCAN at the searches' cutoff, in our DFT code, 4 runs (120 atoms): 480 to 1,112 s each on 4 vCPUs (AMD EPYC).", "single points in r²SCAN, with the search for lower states, in our DFT code, 3 runs (120 atoms): 70 to 183 s each on 8 vCPUs (AMD EPYC, AMD EPYC 9755).", "relaxations at each charge, in r²SCAN at the searches' cutoff, in our DFT code (121 atoms): 293 s on 4 vCPUs (AMD EPYC).", "the free atom in r²SCAN, in our DFT code (1 atoms): 19 s on 8 vCPUs (AMD EPYC).", "the free atom in r²SCAN+rVV10, in our DFT code (1 atoms): 20 s on 8 vCPUs (AMD EPYC).", "the free atom in PBEsol, in our DFT code (1 atoms): 10 s on 8 vCPUs (AMD EPYC).", "the free atom in HSE06, in our DFT code (1 atoms): 25 s on 8 vCPUs (AMD EPYC).", "the free atom in DD-PBE0, in our DFT code (1 atoms): 21 s on 8 vCPUs (AMD EPYC).", "the guest's own crystal, relaxed in r²SCAN, in our DFT code (1 atoms): 9 s on 8 vCPUs (AMD EPYC).", "the guest's own crystal, relaxed in r²SCAN+rVV10, in our DFT code (1 atoms): 10 s on 8 vCPUs (AMD EPYC).", "the guest's own crystal, relaxed in PBEsol, in our DFT code (1 atoms): 7 s on 8 vCPUs (AMD EPYC)."]}